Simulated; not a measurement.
{"formula": "Y3ScAu4", "space_group": "P4/mmm", "property": "plasma frequency and Fermi velocity", "method": {"name": "r²SCAN", "program": "The DFT code and BoltzTraP2 26.3.1", "known_error": "In our tests on 28 metals, its plasma frequencies missed the measured ones by 13% in the median and were mostly too high, most of all in the magnets Fe and FeSn, at 1.7 and 2.6 times the measured."}, "notes": ["BoltzTraP2 interpolated the bands from 128 irreducible k-points. The sums over the Fermi surface are at 300 K, without spin–orbit coupling. The plasma frequency is Drude's, unscreened. All electrons are taken to have one mean free path λ, which isn't calculated. Correlations that make electrons heavier are left out."], "structure": {"cell": {"a": 3.526, "c": 14.214}, "sites": [["Y", "1a", 0, 0, 0], ["Y", "2g", 0, 0, 0.2569], ["Sc", "1b", 0, 0, 0.5], ["Au", "2h", 0.5, 0.5, 0.1275], ["Au", "2h", 0.5, 0.5, 0.3904]], "relaxed_in": "r²SCAN", "starting_structure": "a calculated one from the Alexandria database"}, "values": {"plasma_frequency_eV": 5.06, "rms_fermi_velocity_1e5_m_per_s": 6.25, "resistivity_times_mean_free_path_1e-16_ohm_m2": 12.6, "lowest_plasma_frequency_eV": 4.46, "highest_plasma_frequency_eV": 5.34, "resistivity_times_mean_free_path_along_best_axis_1e-16_ohm_m2": 11.3, "resistivity_times_mean_free_path_along_worst_axis_1e-16_ohm_m2": 16.0}, "ground_state": {"method": "r²SCAN", "program": "dft", "energy_above_hull_meV_per_atom": 40, "magnetic_order": "none"}, "notes_on_the_results": {"notes": ["The plasma frequency is 5.34 eV in the ab plane and 4.46 along c, with a root mean square of 5.06. On their own k-mesh, these sums have 0.55 states per eV and atom at the Fermi level.", "The resistivity times λ is 11.3 × 10⁻¹⁶ Ω m² in the ab plane and 16.0 along c, with a harmonic mean of 12.6."]}, "run_times": {"this_property": ["r²SCAN single point with band energies, 2 runs (8 atoms, 256 k-points): 16 s (bands at 56 k-points) and 19 s (bands at 128 k-points) on 4 vCPUs (AMD EPYC).", "r²SCAN single point with band energies (8 atoms, 256 k-points, bands at 320 k-points): 12 s on 16 vCPUs (AMD EPYC).", "BoltzTraP2, band interpolation and Boltzmann transport, 2 runs (8 atoms, 8 bands): 13 s (56 irreducible k-points) and 13 s (128 irreducible k-points) on 4 vCPUs (AMD EPYC).", "Together these used 7.3 vCPU-minutes."]}}